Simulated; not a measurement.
{"formula": "Sc11Nb3O24", "space_group": "P1", "property": "point defect", "of": {"defect": "Nb vacancy", "site": ["Nb", "1a", 0.7535, 0.7491, 0.7492]}, "method": {"name": "r²SCAN supercell at one k-point, searched from several starting structures in PBEsol, corrected for its size, and set against HSE06's band edges", "program": "VASP 6.6.1, with our DFT code for the band edges and the permittivity, and pydefect 0.10.1 for the correction"}, "notes": ["Only the nearest neighbours are listed, so longer bonds may be left out.", "The remaining notes are on the crystal's structure and ground state.", "In a wide-gap oxide of Ti, V, Nb, Ta, Mo or W, the gap in r²SCAN is typically 0 to 15% below the measured edge of absorption, by our tests."], "caution": "Some of these results are doubtful; see the notes after them.", "structure": {"cell": {"a": 6.071, "b": 6.115, "c": 23.563, "alpha": 92.93, "beta": 92.93, "gamma": 99.26}, "sites": [["Sc", "1a", 0, 0, 0], ["Sc", "1a", 0.0055, 0.8263, 0.1546], ["Sc", "1a", 0.0232, 0.6618, 0.3032], ["Sc", "1a", 0.0427, 0.3941, 0.5692], ["Sc", "1a", 0.0479, 0.1536, 0.8674], ["Sc", "1a", 0.2276, 0.7498, 0.687], ["Sc", "1a", 0.234, 0.5146, 0.9823], ["Sc", "1a", 0.2733, 0.8998, 0.5533], ["Sc", "1a", 0.2733, 0.4138, 0.1175], ["Sc", "1a", 0.3013, 0.6387, 0.8267], ["Sc", "1a", 0.477, 0.0064, 0.9364], ["Sc", "1a", 0.4869, 0.7766, 0.2312], ["Sc", "1a", 0.5118, 0.5088, 0.4986], ["Sc", "1a", 0.5145, 0.1569, 0.8043], ["Sc", "1a", 0.5517, 0.6571, 0.3664], ["Sc", "1a", 0.7315, 0.2608, 0.1857], ["Sc", "1a", 0.7381, 0.0229, 0.4815], ["Sc", "1a", 0.7719, 0.4114, 0.0548], ["Sc", "1a", 0.8048, 0.1451, 0.326], ["Sc", "1a", 0.8108, 0.91, 0.6149], ["Sc", "1a", 0.9805, 0.5099, 0.4354], ["Sc", "1a", 0.9827, 0.2716, 0.7312], ["Nb", "1a", 0.2561, 0.2452, 0.2491], ["Nb", "1a", 0.2724, 0.0849, 0.404], ["Nb", "1a", 0.5113, 0.3189, 0.6517], ["Nb", "1a", 0.5437, 0.8928, 0.0755], ["Nb", "1a", 0.7535, 0.7491, 0.7492], ["Nb", "1a", 0.7675, 0.5817, 0.9041], ["O", "1a", 0.0245, 0.6197, 0.7584], ["O", "1a", 0.0499, 0.5076, 0.8791], ["O", "1a", 0.0536, 0.7042, 0.608], ["O", "1a", 0.0845, 0.3039, 0.0453], ["O", "1a", 0.1282, 0.1694, 0.172], ["O", "1a", 0.1532, 0.1177, 0.3217], ["O", "1a", 0.1628, 0.7614, 0.3865], ["O", "1a", 0.1593, 0.8335, 0.2342], ["O", "1a", 0.1938, 0.6028, 0.5061], ["O", "1a", 0.2252, 0.2024, 0.946], ["O", "1a", 0.2327, 0.407, 0.6796], ["O", "1a", 0.2357, 0.3003, 0.7982], ["O", "1a", 0.2945, 0.865, 0.0103], ["O", "1a", 0.2966, 0.9541, 0.8564], ["O", "1a", 0.3054, 0.7625, 0.1238], ["O", "1a", 0.3386, 0.536, 0.2941], ["O", "1a", 0.3734, 0.4078, 0.4135], ["O", "1a", 0.388, 0.0683, 0.4811], ["O", "1a", 0.4028, 0.0089, 0.6422], ["O", "1a", 0.4027, 0.3687, 0.5769], ["O", "1a", 0.4438, 0.8414, 0.7572], ["O", "1a", 0.4663, 0.6496, 0.9218], ["O", "1a", 0.4731, 0.4564, 0.1962], ["O", "1a", 0.4883, 0.555, 0.0481], ["O", "1a", 0.5304, 0.1952, 0.1043], ["O", "1a", 0.5327, 0.1291, 0.2585], ["O", "1a", 0.5559, 0.0115, 0.3788], ["O", "1a", 0.5919, 0.8156, 0.5481], ["O", "1a", 0.6299, 0.6677, 0.6707], ["O", "1a", 0.6456, 0.3273, 0.7331], ["O", "1a", 0.6525, 0.6142, 0.822], ["O", "1a", 0.6539, 0.2591, 0.8876], ["O", "1a", 0.6823, 0.0989, 0.0081], ["O", "1a", 0.6976, 0.9175, 0.1693], ["O", "1a", 0.7291, 0.71, 0.446], ["O", "1a", 0.7413, 0.8057, 0.296], ["O", "1a", 0.791, 0.3635, 0.505], ["O", "1a", 0.8019, 0.4606, 0.3561], ["O", "1a", 0.8102, 0.2613, 0.632], ["O", "1a", 0.8316, 0.0376, 0.7946], ["O", "1a", 0.852, 0.8461, 0.0719], ["O", "1a", 0.8632, 0.9067, 0.9145], ["O", "1a", 0.8897, 0.568, 0.9808], ["O", "1a", 0.9134, 0.488, 0.1365], ["O", "1a", 0.9455, 0.3479, 0.2563], ["O", "1a", 0.9725, 0.1528, 0.421], ["O", "1a", 0.9734, 0.9499, 0.6994], ["O", "1a", 0.998, 0.0534, 0.5482]], "relaxed_in": "r²SCAN", "starting_structure": "a calculated one from the Materials Project"}, "values": {"stable_charges": null, "transition_levels": null}, "ground_state": {"method": "r²SCAN", "program": "our DFT code", "energy_above_hull_meV_per_atom": 12, "magnetic_order": "none"}, "notes_on_the_results": {"notes": ["Charges from +1 to −5 were calculated, in a supercell of 228 atoms whose images lie 9.3 Å apart. There, at one mean-value k-point, away from Γ, VASP relaxed 67 defect structures with PBEsol, and then, with r²SCAN, the best at each charge that the defect held. A relaxation stops, often at its first step in the second functional, once it is predicted to gain under 4 meV more in the first or 8 meV in the second, and that gain is counted. One that runs out of steps may have up to 50 meV left. The size correction (after Kumagai and Oba) uses a static permittivity of 24 to 32 by axis. Of three sites it is on the one that is lowest at a charge of −5, by 1.79 and 2.15 eV in PBEsol. Its other charges were started only there, and on another site its levels may differ. Of the six sites that Nb has, only three were calculated.", "The band edges are HSE06's, by our DFT code, 4.5 eV apart. Aligned by the mean electrostatic potential, HSE06's valence-band top lies 0.66 eV below r²SCAN's, and its conduction-band bottom 0.42 eV above r²SCAN's, whose gap is 3.45 eV with the supercell's settings. Unless it is said below, a deep level stays put while those edges move, so its depth changes by that edge's shift.", "The defect's levels aren't settled, since at a charge of −1 a run didn't finish or didn't settle.", "The study goes on without counting those runs of the defect, so none of the numbers below is settled. As the Fermi level rises through the gap, the defect's charge goes from +1 to 0, then −1, then −2, then −5. (+1/0) lies 0.38 eV above the valence-band top and 4.14 eV below the conduction-band bottom. (0/−1) lies 1.32 eV above the valence-band top and 3.20 eV below the conduction-band bottom. (−1/−2) lies 1.37 eV above the valence-band top and 3.15 eV below the conduction-band bottom. (−2/−5) lies 1.63 eV above the valence-band top and 2.89 eV below the conduction-band bottom. It takes more than one electron at once (negative U), and there the charge −3 lies 0.05 eV higher and −4 lies 0.17 eV higher. But one of the defect's orbitals is on the border between those that move with their band edge and those that don't, which leaves its donor level (between 4.14 and 4.52 eV below the conduction-band bottom) unsettled.", "At a charge of −5, its 6 nearest O (at first 1.94 to 2.11 Å away) move by 0.1 to 0.5 Å outwards. At a charge of −2, with one unpaired electron and 92% of the atoms' spin on two O, one O atom nearby moves 1.0 Å, and then has 1 O at 1.34 Å. At a charge of −1, one O atom nearby moves 2.9 Å, into the empty site, and then has 2 O at 1.44 to 1.48 Å. At a charge of 0, with one unpaired electron and 68% of the atoms' spin on two O, one O atom nearby moves 2.8 Å, into the empty site, and then has 2 O at 1.34 to 1.41 Å. At a charge of +1, one O atom nearby moves 2.8 Å, into the empty site, and then has 2 O at 1.37 to 1.43 Å.", "Formation energy, not settled: 3.07 eV with the Fermi level in mid-gap (6.41 eV at the valence-band top and −8.24 eV at the conduction-band bottom), under the conditions of growth that favour the defect most, with a chemical potential, counted from the element at 0 K, of −7.77 eV for Nb, in equilibrium with O₂ gas at 1000 K and 1 bar, solid Sc₂O₃ from the Materials Project and solid ScNbO₄ from the Materials Project. Under the conditions that favour it least, it costs 7.03 eV more. Where the energy is below zero, the defect would form until it had moved the Fermi level. These energies put the crystal 12 meV per atom above its competing phases of other formulas, which is within the functional's error, so it is taken as level with them, which narrows the chemical potentials' range or fixes them.", "At a charge of −2 the defect can capture an electron from the conduction-band bottom, which frees 2.84 eV. Its luminescence isn't settled, since its levels aren't, so these numbers are only for information. The atoms then move, by 2.6 amu^½ Å in mass-weighted distance, and give 1.42 eV to phonons, so the emission peaks at 1.42 eV. Of that relaxation, 0.17 eV is the correction for the cell's size, mostly for the ions' polarisation beyond it. The motion and its forces are only those within the cell. By the forces that set off that motion, the phonons' mean energy is 84 meV, and so the Huang–Rhys factor is 17. That makes the band 0.81 eV wide at half its height in the cold, and 0.85 eV at 300 K. The two states' parabolas cross 0.36 eV up, which is the classical barrier to capture without light. Any error in HSE06's gap passes into these energies. This capture is at the level (−2/−3), 1.68 eV above the valence-band top and 2.84 eV below the conduction-band bottom. That isn't among the levels above, since the state at a charge of −3 misses being stable by 0.05 eV where it comes nearest. In that state, its 6 nearest O (at first 1.94 to 2.11 Å away) move by up to 0.5 Å outwards and 0.4 Å inwards, and two O have formed a bond of 1.50 Å.", "At a charge of +1, −1 and −3 at least one starting structure didn't settle, or rearranged the whole cell, and is left out. At a charge of −3 or above, the vacancy's holes can bond the anions around it in many ways. So further starting structures brought those anions together, or moved one towards the empty site. The most promising new structures, if any, were also relaxed in r²SCAN, and count where it finds them clearly lower. A still lower one isn't ruled out. At a charge of −5 the correction for the cell's size is 1.2 eV. It takes the charge as a point, and hasn't been tested here at so high a charge, so what rests on that state is less sure than usual. (+1/0) lies inside r²SCAN's own valence band, and is in the gap only if it really stays put while that edge moves to HSE06's.", "Another form of this crystal is 4 meV per atom lower, so this one may be unstable to a distortion that this supercell can't hold."], "on_the_method": {"known_error": "This sort of defect wasn't checked systematically, but donors' levels deeper than 0.1 eV were 0.4 eV from measured ones on average, and anion vacancies' 0.6 eV; formation energies were 0.5 eV off for Schottky and Frenkel pairs, nearly all in halides, and a like calculation of neutral oxygen vacancies was 0.8 eV off."}}, "run_times": {"this_property": ["Our DFT code, r²SCAN single point (76 atoms, 16 k-points): 23 s on 16 vCPUs (AMD EPYC).", "Our DFT code, HSE06 single point with band energies (76 atoms, 9 k-points, bands at 4 k-points): 12 min on 32 vCPUs (AMD EPYC).", "Our DFT code, r²SCAN single point with band energies (76 atoms, 30 k-points, bands at 4 k-points): 50 s on 16 vCPUs (AMD EPYC).", "Our DFT code, r²SCAN DFPT Γ-point phonons, permittivity and Born charges with their ground state (76 atoms, 16 k-points, further k-points of its own for the field's response): 90 min on 16 vCPUs (AMD EPYC).", "pydefect, finite-size charge corrections, 69 runs: 3 to 7 s each on 4 vCPUs, summing to 4.6 min.", "Its runs, timed or not, include those on the perfect crystal, and any on an element, but not those behind its hull of competing phases."]}}